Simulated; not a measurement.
{"formula": "Ni7PdSi8", "space_group": "P-1", "property": "dilute substitutional solute", "of": {"solute": "Fe"}, "method": {"name": "r²SCAN supercell, relaxed in a fixed cell and corrected for its strain", "program": "dft", "known_error": "In pure non-magnetic metals, plain r²SCAN missed 22 measured heats of solution by 0.13 eV on average and up to 0.5, 32 changes of volume by 0.6 Å³ and up to 3.8, with transition metals' the worst, and 18 bindings with a vacancy by 0.07 eV and up to 0.2, and all three heats at saturation were 0.3 to 0.7 eV too high; no compound was checked."}, "notes": ["One atom of Fe took the place of one of Pd or Ni or Si in a supercell of 64 atoms that repeats every 8.8 Å, and the atoms were relaxed in the fixed cell. Each of 16 unlike sites was calculated.", "An element's sites are numbered in the order in which the structure lists them."], "structure": {"cell": {"a": 7.653, "b": 7.67, "c": 8.481, "alpha": 114.39, "beta": 114.27, "gamma": 94.95}, "sites": [["Ni", "2i", 0.029, 0.3393, 0.3773], ["Ni", "2i", 0.1616, 0.9668, 0.6213], ["Ni", "2i", 0.2247, 0.9147, 0.1267], ["Ni", "2i", 0.2777, 0.5907, 0.8701], ["Ni", "2i", 0.3405, 0.5273, 0.3751], ["Ni", "2i", 0.4137, 0.2195, 0.1277], ["Ni", "2i", 0.4686, 0.1564, 0.6196], ["Pd", "2i", 0.0921, 0.2783, 0.8748], ["Si", "2i", 0.064, 0.6349, 0.382], ["Si", "2i", 0.1118, 0.1894, 0.1309], ["Si", "2i", 0.1414, 0.0673, 0.3821], ["Si", "2i", 0.2111, 0.622, 0.1345], ["Si", "2i", 0.3063, 0.8897, 0.8744], ["Si", "2i", 0.3629, 0.4448, 0.6257], ["Si", "2i", 0.4016, 0.3053, 0.8747], ["Si", "2i", 0.4418, 0.8598, 0.6236]], "relaxed_in": "r²SCAN", "starting_structure": "an ordered model of a disordered alloy, made by putting other elements into a structure from the Materials Project or the Crystallography Open Database and relaxing it with the learned potential PET-OMat"}, "values": {"replaces": "Pd", "heat_of_solution_from_its_element_eV": -0.6, "chemical_potential_of_the_replaced_atom_for_that_heat_from_its_element_eV": -0.99, "heat_of_solution_at_saturation_eV": 0.04, "change_of_volume_Å3_per_solute_atom": -6.8}, "ground_state": {"method": "r²SCAN", "program": "dft", "energy_above_hull_meV_per_atom": 21, "magnetic_order": "none"}, "notes_on_the_results": {"notes": ["Its heat of solution on Pd is −0.60 eV, counted from ferromagnetic bcc Fe (space group Im-3m), so dissolving it gives off heat. By these energies the host lies above a mixture of other phases, and so can't grow in equilibrium. The conditions that those would set stand in for its growth, with a chemical potential, counted from the element at 0 K, of −0.99 eV for Pd. The heat would be −0.38 eV on Ni7, −0.38 eV on Ni1, −0.33 eV on Ni3, −0.31 eV on Ni4, −0.30 eV on Ni5, −0.25 eV on Ni6, −0.24 eV on Ni2, 1.31 eV on Si7, 1.39 eV on Si2, 1.40 eV on Si4, 1.43 eV on Si6, 1.43 eV on Si5, 1.46 eV on Si8, 1.50 eV on Si3 and 1.60 eV on Si1. At saturation the heat on Pd is 0.04 eV, with chemical potentials, counted from the elements at 0 K, of −0.64 eV for Fe and −0.99 eV for Pd, in equilibrium with solid NiSi₂ from the Materials Project, solid NiSi from the Materials Project, solid NiPdSi (structure by analogy) and solid FeSi₂ from the Materials Project. That heat depends on how stable solid NiPdSi really is, for which only a predicted structure was used. The higher the heat at saturation, the less dissolves. The host lies 21 meV per atom above its competing phases of other formulas, and is taken as level with them for the chemical potentials, which is a convention: setting them by the host and some of those phases could move a heat by many times that much. r²SCAN puts the magnetic metal Fe too low in energy beside many of its compounds, so a heat that is counted from it may be some tenths of an eV too high, above all where the solute loses its moment.", "With the Fe on Pd, relaxing moves the nearest atoms: 6 Si by 0.14 Å inwards on average; 4 Ni by 0.01 Å inwards. The Fe ends 0.03 Å off the site, and as nearest neighbours has 6 Si at 2.24 to 2.36 Å and 4 Ni at 2.69 to 2.75 Å. By the cell's stress and the host's bulk modulus, each atom of Fe would shrink the crystal by 6.8 Å³, or 56% of a mean atom's volume. For the fixed cell's strain, 0.02 eV has been taken off its energy there. The Fe has next to no moment.", "On Ni7 the Fe would change the volume by −1.0 Å³, has next to no moment, and has 6 Si at 2.24 to 2.34 Å and 4 Ni at 2.68 to 2.78 Å. On Ni1 it would change the volume by −1.1 Å³, has next to no moment, and has 6 Si at 2.21 to 2.37 Å and 2 Ni at 2.69 Å. On Ni3 it would change the volume by −1.1 Å³, has next to no moment, and has 6 Si at 2.24 to 2.36 Å and 1 Ni at 2.66 Å. On Ni4 it would change the volume by −1.0 Å³, has next to no moment, and has 6 Si at 2.24 to 2.39 Å, 2 Ni at 2.67 to 2.73 Å and 1 Pd at 2.73 Å. On Si7 it would change the volume by +0.2 Å³, has a moment of 3.10 μB, and has 5 Ni at 2.36 to 2.60 Å, 1 Pd at 2.51 Å and 3 Si at 2.52 to 2.81 Å.", "No site between the atoms was calculated. Each cell was relaxed again after the Fe had been pushed 0.3 Å off its place, so that no symmetry could hold it. That gained no more than 0.02 eV. A lower form may still have been missed. Zero-point motion and the entropy of vibrations are left out."]}, "run_times": {"this_property": ["Choice of a supercell: 2 s on 16 vCPUs (Intel Xeon).", "r²SCAN single point, 23 runs: from 1.7 min (64 atoms, 3×3×3 k-mesh, spin-polarised) to 12 min (64 atoms, 200 k-points) on 16 vCPUs, summing to 1.9 h.", "r²SCAN single point, 8 runs (64 atoms): from 6 s (3×3×3 k-mesh, spin-polarised) to 23 s (200 k-points, spin-polarised) on one H100 GPU, summing to 1.9 min.", "r²SCAN single point, 4 runs (64 atoms, 200 k-points, spin-polarised): 7.2 to 9.2 min each on 32 vCPUs (AMD EPYC), summing to 31 min.", "r²SCAN relaxation in a fixed cell, 56 runs (64 atoms, 3×3×3 k-mesh): from 48 s (4 steps) to 14 min (17 steps) on 16 vCPUs, summing to 4.0 h.", "r²SCAN relaxation in a fixed cell, 13 runs (64 atoms, 3×3×3 k-mesh): from 5 s (4 steps) to 18 s (spin-polarised, 10 steps) on one H100 GPU, summing to 1.8 min.", "Together these used 111 vCPU-hours and 3.6 min of an H100.", "Its runs, timed or not, include those on the perfect crystal, but not any shared ones behind its elements' energies and its competing phases."]}}